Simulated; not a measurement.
{"series": "cyclo[CCH(O)CH2CH2CCHCHCH]*, on the clean faces of conductors", "what_changes": "the face", "about": "These values are gathered from the members' own records, and the series may have further members that aren't given here. A pair of members is compared in the methods that have both. The methods disagree on it if two put it in opposite orders, each by more than any stated margin, and it's otherwise too close to tell if one is within that margin. Signs are counted likewise. A percentage is null where the mean size is within the margin. Agreement between methods doesn't show that they're right.", "quantities": [{"quantity": "the energy of H2O(g) + 8 CH4(g) → cyclo[CCH(O)CH2CH2CCHCHCH]* + 13 H2(g), in eV", "methods_and_checks": ["Plane-wave PAW DFT. rev-vdW-DF2 made the structures and vibrations, from starts that learned potentials proposed, and r²SCAN+rVV10, optB88-vdW and RPBE are single points on those structures. optB88-vdW is close kin to rev-vdW-DF2, so their agreement shows little, and RPBE has no dispersion, so it binds large fragments too weakly. A star marks what is adsorbed. Each fragment is alone in its cell on a clean face, where a film that grows is crowded and rough. Energies are electronic, with no zero-point energy unless they say so. Against 9 binding energies of H, O and small molecules on Ru, Rh and Ir, derived from measurements, the mean absolute error was 0.33 eV (29% of the mean size) in rev-vdW-DF2, 0.49 (43%) in r²SCAN+rVV10, 0.33 (29%) in optB88-vdW and 0.29 (25%) in RPBE. In rev-vdW-DF2, all of them were too strong. RPBE's error is mostly that of NH₃ and two alkanes, which it binds too weakly or not at all. In rev-vdW-DF2, 7 differences between them of over 0.2 eV (0.61 on average) were 25% off, and 100% had the right sign. So rev-vdW-DF2 missed our pass mark (0.2 eV and 25%, with differences under 50% off and 85% right in sign). Trends between faces are barely tested. No measured case had a halogen, a precursor or a large ligand, or was on Mo or a compound."], "members": [{"member": "Rh(100)", "rev-vdW-DF2": 6.66, "r²SCAN+rVV10": 7.35, "optB88-vdW": 6.73, "RPBE": 10.19}, {"member": "Rh(111)", "rev-vdW-DF2": 7.09, "r²SCAN+rVV10": 7.86, "optB88-vdW": 7.17, "RPBE": 10.57}, {"member": "Rh(211)", "rev-vdW-DF2": 6.8, "r²SCAN+rVV10": 7.53, "optB88-vdW": 6.9, "RPBE": 10.43}], "agreement": {"margin": 0.05, "all methods but RPBE": {"on_each_member's_sign": {"agree": 3, "disagree": 0}, "on_each_pair's_order": {"agree": 3, "disagree": 0}}, "all methods": {"on_each_member's_sign": {"agree": 3, "disagree": 0}, "on_each_pair's_order": {"agree": 3, "disagree": 0}}, "r²SCAN+rVV10 against rev-vdW-DF2": {"on_each_member's_sign": {"agree": 3, "disagree": 0}, "on_each_pair's_order": {"agree": 3, "disagree": 0}, "mean_difference": 0.73, "mean_absolute_difference_as_percent_of_the_mean_size": 10.7, "mean_absolute_difference_in_changes_between_members_as_percent_of_their_mean_size": 18.6}, "optB88-vdW against rev-vdW-DF2": {"on_each_member's_sign": {"agree": 3, "disagree": 0}, "on_each_pair's_order": {"agree": 3, "disagree": 0}, "mean_difference": 0.0833, "mean_absolute_difference_as_percent_of_the_mean_size": 1.2, "mean_absolute_difference_in_changes_between_members_as_percent_of_their_mean_size": 7.0}, "RPBE against rev-vdW-DF2": {"on_each_member's_sign": {"agree": 3, "disagree": 0}, "on_each_pair's_order": {"agree": 3, "disagree": 0}, "mean_difference": 3.55, "mean_absolute_difference_as_percent_of_the_mean_size": 51.8, "mean_absolute_difference_in_changes_between_members_as_percent_of_their_mean_size": 34.9}}}]}